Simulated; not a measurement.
{"formula": "Cd4Te3O11(TeO3)", "space_group": "P-1", "property": "spin–orbit splittings at the band edges", "method": {"name": "r²SCAN with spin–orbit coupling", "program": "dft", "known_error": "In our tests on 11 semiconductors with no atom heavier than tellurium, r²SCAN's split-off energies were typically 5% under the measured ones (in Carrier and Wei, arXiv:cond-mat/0403409), while its gaps are usually too narrow, and its spin splittings have had only one test against measurement (Sakano et al., arXiv:1205.3005)."}, "notes": ["The bands, and so the gap, were made self-consistent with spin–orbit coupling, with no atom moved.", "The crystal has an inversion, which with time reversal keeps every level twofold, so no band's spins are split.", "Coordinates of k are in the reciprocal axes of the conventional cell.", "The remaining notes are on the crystal's structure and ground state.", "The gap in r²SCAN is typically 20 to 30% too narrow, by our tests."], "structure": {"cell": {"a": 7.446, "b": 8.353, "c": 10.022, "alpha": 87.05, "beta": 78.87, "gamma": 77.19}, "sites": [["Cd", "1a", 0, 0, 0], ["Cd", "1d", 0.5, 0, 0], ["Cd", "2i", 0.1901, 0.347, 0.8917], ["Cd", "2i", 0.2567, 0.4908, 0.4921], ["Cd", "2i", 0.3082, 0.6252, 0.1131], ["Te", "2i", 0.042, 0.1673, 0.6462], ["Te", "2i", 0.1198, 0.2695, 0.2337], ["Te", "2i", 0.3762, 0.7237, 0.7732], ["Te", "2i", 0.44, 0.8986, 0.3488], ["O", "2i", 0.0036, 0.8213, 0.1621], ["O", "2i", 0.043, 0.3551, 0.4103], ["O", "2i", 0.0623, 0.4647, 0.1331], ["O", "2i", 0.1144, 0.8036, 0.7561], ["O", "2i", 0.1999, 0.6917, 0.342], ["O", "2i", 0.206, 0.1538, 0.067], ["O", "2i", 0.2114, 0.0512, 0.3253], ["O", "2i", 0.2308, 0.2896, 0.6443], ["O", "2i", 0.3181, 0.8456, 0.9353], ["O", "2i", 0.3588, 0.3319, 0.2229], ["O", "2i", 0.3673, 0.5322, 0.8882], ["O", "2i", 0.4113, 0.9368, 0.6678], ["O", "2i", 0.43, 0.6125, 0.6083], ["O", "2i", 0.4958, 0.1831, 0.827]], "relaxed_in": "r²SCAN", "starting_structure": "a measured one from the Crystallography Open Database"}, "values": {"r²SCAN_gap_without_the_coupling_eV": 2.57, "r²SCAN_gap_with_the_coupling_eV": 2.57, "valence_top_at": "zone-boundary point k = (0, 0, 0.5)", "conduction_bottom_at": "zone-boundary point k = (0, 0.5, 0)", "valence_spin_splitting_meV": 0, "valence_spin_splitting_coefficient_α_eV_Å": 0, "conduction_spin_splitting_meV": 0, "conduction_spin_splitting_coefficient_α_eV_Å": 0}, "ground_state": {"method": "r²SCAN", "program": "dft", "energy_above_hull_meV_per_atom": 0, "magnetic_order": "none"}, "notes_on_the_results": {"notes": ["Without the coupling, neither edge is a threefold level that lies clear of the other bands, so no split-off energy is given."]}, "run_times": {"this_property": ["r²SCAN+SOC single point with band energies (44 atoms, 18 k-points, with a search for the band edges over many further k-points): 61 s on 16 vCPUs (AMD EPYC)."]}}